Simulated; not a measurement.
{"material": "amorphous SiO₂/largely crystalline HfO₂ with an oxide layer of 50% Ca and 50% U", "family": "dipole layers between amorphous silica and largely crystalline hafnia", "design": {"dopant": "U", "codopant": "Ca", "share": 50}, "added_cations_1e14_per_cm2": {"Ca": 3.63, "U": 3.63}, "method": "Learned potentials made this structure. NEP89 quenched the two films, and PET-MAD relaxed them, and then, with every mass set to 25 u, melted the middle of the stack at 5000 K, held it at 3200 K for 4.5 ps, cooled it to 1400 K in 9 ps and then to 100 K, and relaxed it. r²SCAN at 500 eV (PAW, Γ point, dipole correction) then relaxed it for up to 12 steps, towards 0.12 eV/Å. Atoms tagged 0 stayed where the potentials put them, and those tagged 2 moved as one body. The undoped stacks' and crystalline oxides' values were calculated beforehand in the DFT code, with the same PAW files. A threshold shift is the vacuum step of a blank, which is the same stack with a layer of HfO₂, less this stack's.", "check_against_measurements": "This method missed its check: for six elements, differences between mean shifts were 0.32 V off, where 0.25 was allowed and predicting no change gives 0.44. That supports a large change's direction, and not its size. The other quantities are unchecked. No measured shift was compared for Ca. No measured shift was compared for U.", "limits": "There is no silicon channel, gate metal or fixed charge, and the layer was put at the interface by hand. The potentials have no explicit long-range electrostatics. PET-MAD's energies favour large dipoles more than r²SCAN's do, so it probably exaggerates differences between layers. The slab's free faces can set its gap. The melt's height is fixed by an assumed volume for each oxide, which the added thickness mostly repeats.", "note": "This is one small glass. Its step scatters from glass to glass by 0.6 to 1.2 V, depending on the layer, so only the mean of many is a prediction. A state's shares are as the DFT code divides it among the atoms, and another division would give other shares.", "zero_of_the_shifts": "The blank only adds HfO₂ to HfO₂, which should shift nothing, yet its vacuum step lies 0.26 ± 0.05 V from that of the stack with no layer, for an unknown cause. So the zero of these shifts is unsure by about that much, and those from the blank were mostly more negative than the measured ones.", "threshold_shift_of_all_cells_V": {"mean": -0.321, "standard_error": 0.074, "cells": 124, "mean_from_the_stack_with_no_layer": -0.041}, "r2SCAN": {"vacuum_step_hafnia_less_silica_eV": -1.531, "slab_gap_eV": 0.515, "highest_filled_state_shares": {"O": 0.93, "Si": 0.04, "Hf": 0.0, "Ca": 0.03, "U": 0.0}, "lowest_empty_state_shares": {"O": 0.1, "Si": 0.0, "Hf": 0.0, "Ca": 0.0, "U": 0.89}, "threshold_shift_V": 0.116, "largest_force_left_eV_per_angstrom": 0.281, "dopants": {"Ca": {"effective_coordination_number": 4.71, "oxygen_bond_angstrom": 2.351, "share_of_its_oxygens_on_Si": 0.65, "share_of_its_oxygens_on_Hf": 0.4}, "U": {"effective_coordination_number": 5.02, "oxygen_bond_angstrom": 2.062, "share_of_its_oxygens_on_Si": 0.09, "share_of_its_oxygens_on_Hf": 0.87}}, "Si_O_Si_bridges": 44, "oxygens_on_one_Si": 9, "O_O_bonds": 0}, "structure_from_the_learned_potentials": {"cell_angstrom": [10.5, 10.5, 29.0], "elements": "O O O O O Si Si O Si Si Si O Si Si O O O Si O Si Si O O Si Si Si O O O O O Si O O O O O O O O Si O O O Si O O O O O O O O Si O O O Si Si O Si Si Si O Si O Si O O O O O Hf O O O Hf O Hf O O O O O O O Hf O O O Hf Hf O O O O Hf O O O O O O Hf Hf O Hf O Hf O O Hf O O Hf Hf O O Hf O Hf O Hf O Hf O Hf O O Hf O Hf O O Hf O O O O O O O Hf Hf O Ca O O O O U O O O O O Ca O Ca O O U O U O U O Ca", "tags": "101011000000111100101101001100010011001110100001010111001011010010110110211222221212112212212221212111111112222111222112211211122212121221211211111111111111111111111111", "positions_angstrom": [[9.447, 7.394, 9.914], [6.463, 9.793, 5.014], [8.405, 6.318, 12.036], [7.145, 3.904, 5.394], [6.338, 5.616, 13.564], [9.257, 0.853, 8.735], [5.062, 9.721, 5.852], [4.737, 3.018, 5.938], [2.286, 0.317, 5.931], [1.471, 7.931, 7.2], [6.609, 5.971, 8.287], [3.157, 4.156, 7.668], [2.3, 5.864, 11.23], [8.561, 6.141, 10.444], [1.164, 8.231, 8.775], [10.356, 4.228, 14.161], [5.326, 6.929, 7.912], [5.747, 4.28, 6.129], [3.498, 4.982, 11.833], [3.699, 2.698, 7.127], [10.487, 8.632, 9.805], [4.982, 3.118, 11.943], [3.79, 0.089, 5.295], [1.212, 4.453, 13.305], [8.681, 3.822, 5.962], [6.807, 9.943, 8.281], [9.729, 9.991, 9.416], [5.318, 10.305, 11.629], [4.597, 8.189, 5.742], [6.177, 4.528, 7.68], [0.676, 4.201, 8.306], [3.32, 3.161, 11.703], [8.748, 3.639, 7.582], [8.982, 10.395, 5.074], [2.674, 7.353, 11.772], [7.031, 6.043, 9.834], [1.889, 9.407, 6.643], [8.011, 6.479, 7.566], [9.695, 2.21, 9.502], [7.59, 0.834, 8.717], [2.184, 4.316, 8.951], [4.516, 2.015, 8.346], [2.082, 3.156, 12.864], [9.978, 0.842, 7.291], [9.97, 1.032, 5.675], [5.452, 10.163, 7.391], [8.366, 7.775, 5.252], [2.574, 3.321, 10.174], [2.732, 6.909, 6.948], [0.67, 9.011, 11.231], [0.962, 0.732, 5.067], [9.738, 8.743, 15.702], [3.364, 1.429, 11.616], [1.805, 8.621, 12.31], [9.45, 2.54, 5.315], [2.49, 1.681, 6.805], [6.172, 7.791, 12.055], [7.912, 9.303, 5.592], [6.536, 9.23, 11.312], [6.444, 9.153, 9.639], [9.066, 6.73, 6.306], [7.189, 6.848, 13.001], [4.341, 6.862, 6.603], [4.889, 5.607, 5.698], [4.057, 0.33, 12.581], [9.337, 5.275, 5.624], [9.736, 3.715, 8.865], [7.952, 9.743, 11.736], [0.046, 7.358, 6.636], [2.225, 5.812, 9.622], [9.238, 4.736, 10.008], [7.828, 9.237, 7.226], [9.627, 9.418, 22.446], [4.812, 4.635, 15.615], [2.699, 9.536, 15.6], [0.24, 0.668, 22.167], [6.959, 7.668, 23.537], [5.807, 2.418, 23.977], [4.368, 2.416, 22.457], [2.999, 9.41, 23.919], [9.329, 9.409, 20.349], [0.555, 5.918, 23.982], [9.537, 4.151, 18.161], [5.808, 5.921, 23.977], [4.261, 5.995, 20.239], [6.184, 6.874, 17.455], [6.96, 4.169, 23.542], [2.998, 5.913, 23.93], [4.166, 9.163, 20.256], [0.241, 4.166, 22.17], [9.625, 2.418, 22.449], [7.981, 7.95, 16.254], [2.962, 0.666, 21.972], [5.488, 4.166, 22.161], [2.999, 2.409, 23.936], [6.832, 8.938, 19.542], [9.626, 5.918, 22.445], [8.159, 5.864, 16.112], [0.556, 2.416, 23.986], [4.079, 8.469, 17.862], [4.603, 0.664, 14.077], [3.074, 6.845, 16.048], [0.505, 6.128, 16.392], [8.225, 4.404, 19.768], [2.614, 9.495, 18.944], [5.876, 1.72, 16.597], [8.06, 0.388, 19.856], [5.489, 7.664, 22.151], [4.37, 5.914, 22.456], [2.965, 7.654, 21.971], [8.246, 2.422, 23.914], [8.3, 7.647, 19.888], [3.794, 0.573, 17.813], [5.005, 8.326, 14.768], [1.708, 7.664, 23.556], [1.706, 4.163, 23.562], [8.215, 4.168, 21.958], [9.863, 2.32, 16.396], [1.1, 8.042, 15.634], [8.215, 0.672, 21.957], [6.956, 0.669, 23.54], [9.128, 7.592, 18.065], [3.06, 4.412, 19.842], [8.247, 9.419, 23.907], [5.222, 7.643, 19.306], [9.052, 2.373, 20.173], [6.401, 5.008, 16.759], [2.963, 4.156, 21.978], [0.557, 9.416, 23.984], [4.372, 9.414, 22.448], [8.25, 0.768, 14.501], [1.708, 0.664, 23.558], [1.638, 3.492, 16.632], [0.243, 7.669, 22.162], [0.58, 7.015, 18.652], [5.808, 9.418, 23.97], [8.247, 5.922, 23.909], [1.156, 0.604, 18.703], [8.218, 7.666, 21.955], [1.355, 3.192, 19.565], [2.012, 5.618, 18.561], [5.486, 0.668, 22.155], [7.938, 1.397, 16.204], [9.555, 4.375, 15.964], [7.812, 7.778, 14.189], [4.253, 6.449, 13.558], [0.921, 5.369, 11.962], [4.209, 2.676, 20.22], [6.752, 9.632, 16.421], [7.034, 6.077, 19.887], [5.023, 2.164, 18.381], [8.799, 0.771, 18.054], [6.728, 3.813, 18.431], [7.658, 3.472, 15.72], [0.954, 8.299, 13.634], [2.218, 5.329, 14.261], [9.222, 9.556, 13.468], [9.651, 5.958, 20.219], [5.48, 1.779, 10.151], [1.455, 8.187, 19.9], [6.25, 1.072, 19.445], [4.615, 9.744, 15.943], [2.936, 9.667, 12.682], [0.144, 2.22, 18.367], [3.974, 3.989, 18.028], [2.614, 5.075, 16.382], [1.354, 8.521, 17.533], [5.954, 3.35, 13.893]]}, "structure_after_r2SCAN": {"cell_angstrom": [10.5, 10.5, 29.0], "elements": "O O O O O Si Si O Si Si Si O Si Si O O O Si O Si Si O O Si Si Si O O O O O Si O O O O O O O O Si O O O Si O O O O O O O O Si O O O Si Si O Si Si Si O Si O Si O O O O O Hf O O O Hf O Hf O O O O O O O Hf O O O Hf Hf O O O O Hf O O O O O O Hf Hf O Hf O Hf O O Hf O O Hf Hf O O Hf O Hf O Hf O Hf O Hf O O Hf O Hf O O Hf O O O O O O O Hf Hf O Ca O O O O U O O O O O Ca O Ca O O U O U O U O Ca", "tags": "101011000000111100101101001100010011001110100001010111001011010010110110211222221212112212212221212111111112222111222112211211122212121221211211111111111111111111111111", "positions_angstrom": [[9.438, 7.402, 10.015], [6.463, 9.793, 5.014], [8.312, 6.281, 12.09], [7.145, 3.904, 5.394], [6.446, 6.062, 14.031], [9.238, 0.864, 8.72], [5.062, 9.721, 5.852], [4.737, 3.018, 5.938], [2.286, 0.317, 5.931], [1.471, 7.931, 7.2], [6.609, 5.971, 8.287], [3.157, 4.156, 7.668], [2.375, 5.967, 11.111], [8.536, 6.134, 10.488], [1.129, 8.226, 8.77], [10.359, 4.346, 13.95], [5.326, 6.929, 7.912], [5.747, 4.28, 6.129], [3.572, 5.109, 11.757], [3.699, 2.698, 7.127], [10.45, 8.649, 9.781], [5.031, 3.215, 11.967], [3.79, 0.089, 5.295], [1.237, 4.56, 13.156], [8.681, 3.822, 5.962], [6.807, 9.943, 8.281], [9.65, 9.971, 9.373], [5.34, 10.376, 11.546], [4.597, 8.189, 5.742], [6.177, 4.528, 7.68], [0.676, 4.201, 8.306], [3.383, 3.273, 11.652], [8.748, 3.639, 7.582], [8.982, 10.395, 5.074], [2.715, 7.469, 11.648], [7.021, 6.047, 9.844], [1.889, 9.407, 6.643], [8.011, 6.479, 7.566], [9.689, 2.212, 9.507], [7.566, 0.856, 8.705], [2.185, 4.367, 8.918], [4.516, 2.015, 8.346], [2.135, 3.258, 12.796], [9.978, 0.842, 7.291], [9.97, 1.032, 5.675], [5.452, 10.163, 7.391], [8.366, 7.775, 5.252], [2.593, 3.426, 10.162], [2.732, 6.909, 6.948], [0.685, 9.146, 11.151], [0.962, 0.732, 5.067], [9.856, 9.308, 15.569], [3.413, 1.547, 11.484], [1.838, 8.728, 12.189], [9.45, 2.54, 5.315], [2.49, 1.681, 6.805], [6.205, 7.879, 12.09], [7.912, 9.303, 5.592], [6.552, 9.291, 11.264], [6.463, 9.115, 9.619], [9.066, 6.73, 6.306], [7.299, 7.093, 13.085], [4.341, 6.862, 6.603], [4.889, 5.607, 5.698], [4.076, 0.442, 12.438], [9.337, 5.275, 5.624], [9.732, 3.722, 8.868], [7.955, 9.858, 11.658], [0.046, 7.358, 6.636], [2.294, 5.888, 9.512], [9.22, 4.735, 10.026], [7.828, 9.237, 7.226], [9.656, 9.729, 22.235], [4.677, 4.844, 15.576], [2.806, 9.929, 15.45], [0.269, 0.979, 21.955], [6.988, 7.978, 23.326], [5.836, 2.728, 23.765], [4.397, 2.727, 22.246], [3.028, 9.72, 23.708], [9.363, 9.724, 20.15], [0.584, 6.229, 23.771], [9.478, 4.387, 17.972], [5.837, 6.232, 23.765], [4.293, 6.261, 19.999], [6.394, 7.234, 17.096], [6.989, 4.479, 23.331], [3.027, 6.223, 23.719], [4.265, 9.452, 20.058], [0.27, 4.477, 21.958], [9.654, 2.729, 22.238], [8.164, 8.292, 16.134], [2.991, 0.977, 21.76], [5.517, 4.477, 21.949], [3.028, 2.719, 23.724], [6.878, 9.29, 19.338], [9.655, 6.229, 22.234], [8.468, 6.22, 15.868], [0.585, 2.726, 23.775], [4.185, 8.8, 17.662], [4.629, 0.904, 13.903], [3.147, 7.2, 15.709], [0.65, 6.619, 16.258], [8.16, 4.74, 19.516], [2.697, 9.886, 18.808], [5.882, 1.972, 16.237], [8.04, 0.656, 19.688], [5.518, 7.975, 21.94], [4.4, 6.225, 22.245], [2.994, 7.965, 21.759], [8.276, 2.732, 23.703], [8.351, 7.973, 19.694], [3.945, 0.899, 17.602], [5.105, 8.724, 14.658], [1.737, 7.974, 23.344], [1.735, 4.474, 23.351], [8.244, 4.479, 21.746], [9.859, 2.482, 16.237], [1.189, 8.515, 15.511], [8.244, 0.983, 21.746], [6.985, 0.979, 23.328], [9.259, 7.984, 17.899], [3.036, 4.694, 19.674], [8.276, 9.729, 23.696], [5.288, 7.931, 19.112], [9.047, 2.7, 19.966], [6.536, 5.464, 16.106], [2.992, 4.466, 21.767], [0.586, 9.726, 23.772], [4.401, 9.725, 22.237], [8.011, 1.241, 14.219], [1.737, 0.975, 23.346], [1.317, 4.005, 16.425], [0.272, 7.979, 21.95], [0.694, 7.432, 18.512], [5.837, 9.729, 23.758], [8.276, 6.232, 23.698], [1.316, 1.022, 18.562], [8.247, 7.976, 21.743], [1.276, 3.558, 19.429], [2.1, 6.014, 18.406], [5.515, 0.979, 21.944], [7.952, 1.569, 16.049], [9.646, 4.575, 15.777], [8.024, 8.162, 14.059], [4.293, 6.631, 13.466], [0.982, 5.466, 11.808], [4.316, 3.043, 19.996], [6.963, 10.02, 16.276], [7.011, 6.466, 19.637], [5.078, 2.634, 18.08], [8.932, 1.009, 17.954], [6.626, 4.253, 18.096], [7.726, 3.758, 15.579], [1.013, 8.415, 13.523], [2.222, 5.463, 14.114], [9.252, 10.009, 13.328], [9.627, 6.261, 19.99], [5.565, 1.921, 10.089], [1.525, 8.617, 19.772], [6.362, 1.541, 19.034], [4.728, 10.098, 15.85], [2.964, 9.784, 12.575], [0.11, 2.521, 18.232], [3.621, 4.024, 17.802], [2.576, 5.46, 16.2], [1.509, 8.916, 17.417], [5.959, 2.825, 13.926]]}, "run_times": ["melt and quench of 2 cells with the learned potential PET-MAD, 64 runs (168 atoms): 3,967 to 7,503 s each on 4 vCPUs (AMD EPYC).", "r²SCAN relaxation, 128 runs (168 atoms): 435 to 2,648 s each on 16 vCPUs (AMD EPYC, Intel Xeon).", "HSE06 single point, 4 runs (168 atoms): 721 to 2,052 s each on 16 vCPUs (AMD EPYC, Intel Xeon)."]}